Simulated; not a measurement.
{"formula": "Y2MgPtO6", "space_group": "R3", "property": "band gap under pressure", "method": {"name": "r²SCAN, from cells of slightly less and more volume with the shape and atoms relaxed, at 0 K", "program": "dft", "known_error": "In our tests of r²SCAN on nine mostly stiff crystals without moments, the gap's dE/d ln V was on average 1.0 eV from the measured one and its dE/dP 7 meV per GPa, though a soft crystal's error per GPa can be many times that."}, "notes": ["The slopes leave out spin–orbit coupling, which can change them.", "The remaining notes are on the crystal's structure and ground state.", "In our tests on compounds of Rh, Ir, Pd, Pt or Au with oxygen or a halogen, the gap in r²SCAN was typically 30 to 50% narrower than HSE06's, which may itself be too wide."], "values": {"gap_slope_with_pressure_meV_per_GPa": 36.2, "gap_slope_with_log_volume_eV": -4.0, "least_direct_gap_slope_with_log_volume_eV": -4.0, "hydrostatic_bulk_modulus_GPa": 111}, "structure": {"cell": {"a": 5.499, "c": 13.657}, "sites": [["Y", "3a", 0, 0, 0], ["Y", "3a", 0, 0, 0.4965], ["Mg", "3a", 0, 0, 0.2251], ["Pt", "3a", 0, 0, 0.718], ["O", "9b", 0.0682, 0.3464, 0.7942], ["O", "9b", 0.0702, 0.7176, 0.2953]], "relaxed_in": "r²SCAN", "starting_structure": "a calculated one from the Alexandria database"}, "ground_state": {"method": "r²SCAN", "program": "dft", "energy_above_hull_meV_per_atom": 81, "band_gap_eV": 2.74, "band_gap_with_spin_orbit_eV": 2.72, "magnetic_order": "none"}, "notes_on_the_results": {"notes": ["With 2% less and more volume (steps of 0.02 in ln V), and the shape and atoms relaxed, the pressure changes by +2.22 and −2.20 GPa, which is a bulk modulus of 111 GPa. Each 1% of volume changes a by 0.07% and c by 0.86%.", "The r²SCAN gap changes by +81 meV when squeezed and by −79 meV when stretched, so dE/d ln V is −4.00 eV and dE/dP is 36.2 meV per GPa.", "The gap stays direct, so the least direct gap has nearly the same slope.", "The remaining notes are on the crystal's structure and ground state.", "Another structure of this formula, one built by analogy with a form of Gd₂MgPtO₆, in space group P2_1/c, lies 60 meV per atom below the crystal."]}, "run_times": {"this_property": ["r²SCAN relaxation in a fixed cell, 7 runs (10 atoms, 7×7×7 k-mesh): from 5 s to 25 s (both of those: 4 steps) on 16 vCPUs, summing to 83 s.", "r²SCAN single point with band energies, 3 runs (10 atoms, bands at 47 k-points): from 12 s (4×4×4 k-mesh) to 13 s (98 k-points) on 4 vCPUs (Intel Xeon), summing to 38 s.", "Together these used 25 vCPU-minutes."]}}